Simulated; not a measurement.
{"formula": "Sr4TiN4", "space_group": "P-1", "property": "refractive index and optical absorption", "method": {"name": "r²SCAN by independent particles, moved to HSE06's gap, without excitons, local fields, phonons or spin–orbit coupling", "program": "dft", "known_error": "In our tests on 54 crystals with direct gaps over 1.2 eV, it missed the refractive index measured below the gap by 3% on average, while Abbe numbers were about a quarter too high, and absorption near the edge was often only half the measured."}, "notes": ["The onsets share the error of HSE06's gap. In our tests on 150 semiconductors to which it gave 1 to 4 eV, HSE06 missed the measured gap by 0.3 eV on average, and was up to about 1 eV too narrow in ionic ones.", "Coordinates of k are in the reciprocal axes of the conventional cell.", "The remaining notes are on the crystal's structure and ground state.", "The gap in r²SCAN is typically 20 to 30% too narrow, by our tests."], "values": {"refractive_index_at_long_wavelengths": 2.38, "electronic_permittivity": 5.69, "refractive_index_at_589_nm": 2.62, "refractive_index_at_589_nm_by_polarisation": {"at 27° from b": 2.56, "at 47° from c": 2.58, "at 40° from a": 2.71}, "birefringence_at_long_wavelengths": 0.073, "birefringence_at_589_nm": 0.151, "abbe_number": null, "onset_of_direct_absorption_at_1_per_μm_eV": 2.34, "onset_above_band_gap_eV": 0.4, "onset_of_direct_absorption_at_10_per_μm_eV": 3.04, "direct_absorption_at_589_nm_per_μm": 0, "efficiency_of_an_ideal_solar_cell_0.5_μm_thick_by_direct_absorption_percent": 12.9}, "structure": {"cell": {"a": 6.306, "b": 6.431, "c": 9.255, "alpha": 72.45, "beta": 80.3, "gamma": 67.82}, "sites": [["Sr", "2i", 0.2185, 0.4331, 0.3379], ["Sr", "2i", 0.2258, 0.9601, 0.1173], ["Sr", "2i", 0.2686, 0.7787, 0.5297], ["Sr", "2i", 0.2758, 0.5091, 0.9321], ["Ti", "2i", 0.2747, 0.1539, 0.7448], ["N", "2i", 0.0372, 0.2905, 0.8876], ["N", "2i", 0.0956, 0.1785, 0.583], ["N", "2i", 0.4645, 0.3494, 0.6913], ["N", "2i", 0.4684, 0.8365, 0.8507]], "relaxed_in": "r²SCAN", "starting_structure": "a calculated one from the Materials Project"}, "ground_state": {"method": "r²SCAN", "program": "dft", "energy_above_hull_meV_per_atom": 0, "magnetic_order": "none"}, "notes_on_the_results": {"notes": ["Every transition is moved up by 0.53 eV, which makes the least direct gap 2.13 eV, as in HSE06. The band gap in HSE06 is 1.94 eV, and without phonons nothing is absorbed between the two.", "The transition across r²SCAN's least direct gap, at a point near k = (0.03, 0.03, −0.07), is weak: its Kane energy 2|p|²/m is 0.02 eV, as a mean over polarisations. The first transition at that point whose mean Kane energy is 1 eV or more lies 1.18 eV higher.", "Some polarisation reaches 1 per μm at 2.32 eV, and at 2.61 eV all of them do, a spread of 0.29 eV. The first polarisation lies at 48° from c and the last at 33° from c, 79° apart.", "Up to 9 eV, the mean ε₂, smoothed, has a peak of 6.4 at 5.0 eV.", "The mean index rises by 0.2394 from 656 to 486 nm, for an Abbe number of 6.8, which doesn't count, since the crystal absorbs at or near those wavelengths.", "Sunlight (AM1.5G) offers 16.0 mA/cm² above the band gap of 1.94 eV, of which a film 500 nm thick on a mirror, with no reflection at its front, absorbs 8.6 by direct transitions. With only the radiative loss of a perfect absorber with that gap, a film's efficiency would be 12.9%."]}, "run_times": {"this_property": ["HSE06 single point with band energies (18 atoms, 60 k-points, bands at 8 k-points): 38 s on 32 vCPUs (AMD EPYC).", "r²SCAN single point with independent-particle optics, 2 runs (18 atoms, 60 k-points): 16 s (1 k-point for the optics, 79 empty bands) and 3.4 min (116 empty bands) on 16 vCPUs (AMD EPYC).", "Together these used 79 vCPU-minutes."]}}